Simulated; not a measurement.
{"formula": "C10H16N4O7Zn", "space_group": "P-1", "property": "effective masses", "method": {"name": "r²SCAN+rVV10 without spin–orbit coupling or phonons, as the bare bands' conductivity masses, averaged over each edge's carriers at 300 K", "program": "The DFT code and BoltzTraP2 26.3.1"}, "notes": ["A carrier's mass is the harmonic mean over directions.", "The distance to the next band is the least at one k-point, among the states within 0.1 eV of the edge.", "A density-of-states mass gives the effective density of states at 300 K, and can lie under the conductivity mass where a band isn't parabolic.", "Values are capped at 50 mₑ. A heavier mass is only rough, and the interpolation's noise can make it far too light.", "Coordinates of k are in the reciprocal axes of the conventional cell.", "The remaining notes are on the crystal's structure and ground state.", "The gap in r²SCAN+rVV10 is typically 20 to 30% too narrow, by our tests."], "caution": "Some of these results are doubtful; see the notes after them.", "structure": {"cell": {"a": 8.165, "b": 9.607, "c": 10.623, "alpha": 67.41, "beta": 68.49, "gamma": 69.69}, "sites": [["N", "2i", 0.0161, 0.3023, 0.3939], ["N", "2i", 0.2028, 0.4412, 0.9222], ["N", "2i", 0.2777, 0.917, 0.5219], ["N", "2i", 0.2964, 0.4892, 0.3979], ["H", "2i", 0.0032, 0.2734, 0.4994], ["H", "2i", 0.0172, 0.1812, 0.0661], ["H", "2i", 0.0623, 0.2024, 0.3651], ["H", "2i", 0.1093, 0.649, 0.6242], ["H", "2i", 0.0972, 0.4296, 0.9008], ["H", "2i", 0.147, 0.945, 0.5847], ["H", "2i", 0.2309, 0.3812, 1.0168], ["H", "2i", 0.2269, 0.447, 0.5005], ["H", "2i", 0.2779, 0.8659, 0.4505], ["H", "2i", 0.2843, 0.6056, 0.3738], ["H", "2i", 0.3192, 0.065, 0.6806], ["H", "2i", 0.327, 1.0149, 0.4633], ["H", "2i", 0.3606, 0.8433, 0.5851], ["H", "2i", 0.4255, 0.5228, 0.8651], ["H", "2i", 0.4307, 0.4351, 0.3879], ["H", "2i", 0.4426, 0.7677, 0.0725], ["Zn", "2i", 0.1887, 0.4401, 0.285], ["C", "2i", 0.0486, 0.2802, 0.7804], ["C", "2i", 0.1245, 0.1048, 0.0095], ["C", "2i", 0.1566, 0.138, 0.864], ["C", "2i", 0.1943, 0.9403, 0.2413], ["C", "2i", 0.2283, 0.9721, 0.0845], ["C", "2i", 0.2933, 0.0372, 0.7939], ["C", "2i", 0.3168, 0.5247, 0.826], ["C", "2i", 0.3631, 0.8707, 0.0134], ["C", "2i", 0.396, 0.9025, 0.8677], ["C", "2i", 0.4622, 0.2039, 0.2119], ["O", "2i", 0.0677, 0.6239, 0.1526], ["O", "2i", 0.0745, 0.0399, 0.2979], ["O", "2i", 0.0763, 0.3028, 0.6515], ["O", "2i", 0.2892, 0.8184, 0.3065], ["O", "2i", 0.3087, 0.5995, 0.7029], ["O", "2i", 0.3728, 0.3305, 0.143], ["O", "2i", 0.4355, 0.1689, 0.3432]], "relaxed_in": "r²SCAN+rVV10", "starting_structure": "a measured one from the Crystallography Open Database"}, "values": {"electron_mass_mₑ": 5.8, "electron_masses_by_direction_mₑ": {"at 7° from the normal to the ab plane": 3.6, "at 10° from b": 7.4, "at 13° from the normal to the bc plane": 9.3}, "electron_density_of_states_mass_mₑ": 4.2, "effective_density_of_conduction_states_at_300_K_per_cm3": 2.2e+20, "conduction_bottom_at": "Γ", "distance_to_the_next_conduction_band_eV": 0.02, "hole_mass_mₑ": "over 50", "hole_masses_by_direction_mₑ": {"at 19° from [10−1]": "over 50", "at 17° from [110]": "over 50", "at 25° from [01−1]": "over 50"}, "hole_density_of_states_mass_mₑ": 20, "effective_density_of_valence_states_at_300_K_per_cm3": 2.3e+21, "valence_top_at": "zone-boundary point k = (0, 0, 0.5)", "distance_to_the_next_valence_band_eV": 0.04}, "ground_state": {"method": "r²SCAN+rVV10", "program": "dft", "energy_above_hull_meV_per_atom": 89, "magnetic_order": "none"}, "notes_on_the_results": {"notes": ["Holes, whose edge lies at the zone-boundary point k = (0, 0, 0.5): 100 mₑ at 19° from [10−1], 430 at 17° from [110] and 680 at 25° from [01−1], with a harmonic mean of 220. Their density-of-states mass, with all bands and valleys, is 20.1 mₑ. At the edge's own wavevector, the next band lies 0.08 eV lower. Among the states within 0.1 eV of the edge, that vertical distance falls to about 0.04 eV.", "HSE06 puts the valence top at zone-boundary point k = (0.5, 0.5, 0), so the holes' masses may differ from these."], "on_the_method": {"known_error": "We have no test on bands as narrow as its electrons' and holes', whose masses depend strongly on the functional, and whose real carriers often hop as small polarons."}}, "run_times": {"this_property": ["r²SCAN+rVV10 single point with band energies, 5 runs (76 atoms, 18 k-points): from 14 s (bands at 1 k-point) to 86 s (bands at 320 k-points) on 16 vCPUs (AMD EPYC), summing to 4.6 min.", "BoltzTraP2, band interpolation and Boltzmann transport (76 atoms, 14 bands, 272 irreducible k-points): 4 s on 4 vCPUs (AMD EPYC).", "Together these used 74 vCPU-minutes."]}}